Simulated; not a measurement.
{"property": "binding energies and charge levels of a defect pair", "host": "zircon, ZrSiO₄", "formula": "ZrSiO4", "space_group": "I4_1/amd", "defect": "P on a site of Si next to P on a site of Si", "symbol": "P_Si–P_Si", "method": "The defects' values and the gaps are calculated by DFT, and not measured. The main ones are the hybrid HSE06's, with PBE0's and r²SCAN's beside them where those were obtained. The program is the DFT code, a plane-wave PAW code, at 420 eV, with one mean-value k-point in each supercell. In every functional the cell is held at r²SCAN's lattice, and the host's sites and the distances between them are r²SCAN's. At each charge r²SCAN relaxed many starts in the small cell (sites, bonds made or broken, spins and random moves), and the best of those in the main cell. HSE06 then relaxed the best few at the charges that might be stable, with further starts where a carrier might settle on one atom. PBE0, whose gap is wider, relaxed HSE06's lowest states again. Charged cells have Kumagai and Oba's correction (Phys. Rev. B 89, 195205), by our own code, with the static permittivity. Band edges are the perfect crystal's in the same functional, a hybrid's from a coarse mesh plus r²SCAN's change to a fine one, and they aren't shifted to the measured gap. As a check of the size, r²SCAN's lowest structures were relaxed again in the large cell. There is no spin–orbit coupling, dispersion term or vibrational energy. Each run's spin is collinear and fixed. Open shells with no net spin were tried only on dangling bonds in a covalent crystal, or where some moments had turned over by themselves. Holes on separate anions were mostly tried only with parallel spins, so their net spin is undecided.", "known_error": "Against 60 measured levels of pairs, most of them in Si and none a deep one in an oxide, this method's HSE06 missed by 0.09 eV on average and by at most 0.42, so close levels or spins may be in the wrong order, and 14 of the 60 came out metastable or at or beyond a band's edge. Against 18 measured binding energies HSE06 missed by 0.21 eV on average and by at most 0.74, nearly always binding too strongly. Other functionals' values weren't checked against measurements. Levels in wide-gap oxides and nitrides are probably less sure, since they move with the share of exact exchange. The large cell moved about 95% of r²SCAN's levels and bindings by 0.09 eV or less, though it tends to move a layered host's further. Searching 61 defects again, with three times the random moves, found a lower state in HSE06 for 5 of them, by 0.2 to 0.5 eV, and at 7 of 183 stable charges.", "definitions": "The two parts are nearest neighbours of their kinds of site, and an interstitial lies beside its partner or on an atom beside it. A binding energy is the separate parts' energy less the pair's, so it's positive where they attract. At a fixed charge the parts share it in the cheapest way that their counted states allow, which may leave a hole (h⁺) or an electron (e⁻) to the crystal. At a given Fermi level each has its own stable charge, and electrons come and go at that level. A neutral defect is the lowest of its neutral state and its charged ones with their carriers given to the crystal, at the band's edge or self-trapped. Each charge has the lowest sites, shape and spin that were found for it, so a level may join states on unlike sites. Levels are thermodynamic. Stable charges, structures and unlabelled values are HSE06's. A level at or just beyond an edge is of a localised state, and may lie inside the real gap, above all where HSE06's is too narrow. Another functional's values are for the same charges, from its own valence band, and may lie outside its own gap. They're left out where no such state was obtained in it, or its lowest isn't counted. A state isn't counted if a carrier has over 30% of its weight spread on the far half of the atoms, so shallow, hydrogen-like levels are missing, and such a donor or acceptor shows as charged across the gap. Nor is one in which the host breaks down at an extreme charge, by joining its anions with more holes than the parts bring or by further atoms leaving their sites, though most that have a milder charge's shape do count, as do most pairs with v_O at +2. Such states weren't searched in full. A state's energy is its cell's less the perfect cell's, with its electrons exchanged at the valence band's top and no reservoir for its atoms. Its nearest atoms are in Å from its middle. An atom's moment is the spin in its share of the cell, which can be a neighbour's dangling bond's. A small v is a vacancy.", "notes_with_values_in_HSE06_unless_they_name_another_method": ["Some of these results are doubtful; see the notes after them."], "band_gap_eV": {"HSE06": 6.45, "PBE0": 7.23, "r2SCAN": 5.24}, "binding_energies": {"at_fixed_charge": [{"reaction": "P_Si(+1) + P_Si(+1) → P_Si–P_Si(+2)", "binding_eV": {"HSE06": -0.24, "PBE0": -0.24, "r2SCAN": -0.24, "r2SCAN_in_the_large_cell": -0.25}}, {"reaction": "P_Si(-1) + P_Si(+1) → P_Si–P_Si(0)", "binding_eV": {"HSE06": 0.25, "PBE0": 0.25, "r2SCAN": 0.24, "r2SCAN_in_the_large_cell": 0.19}}, {"reaction": "P_Si(-1) + P_Si(-1) → P_Si–P_Si(-2)", "binding_eV": {"HSE06": -0.17, "PBE0": -0.17, "r2SCAN": -0.1, "r2SCAN_in_the_large_cell": -0.12}}, {"reaction": "P_Si(-3) + P_Si(-1) → P_Si–P_Si(-4)", "binding_eV": {"HSE06": -0.03, "PBE0": -0.02, "r2SCAN": -0.01, "r2SCAN_in_the_large_cell": 0.06}}], "by_fermi_level_in_HSE06": [{"fermi_level": "the valence band's top", "reaction": "P_Si(+1) + P_Si(+1) → P_Si–P_Si(+2)", "binding_eV": {"HSE06": -0.24}}, {"fermi_level": "mid-gap", "reaction": "P_Si(+1) + P_Si(+1) → P_Si–P_Si(+2)", "binding_eV": {"HSE06": -0.24}}, {"fermi_level": "the host's own trapped electron's", "reaction": "P_Si(-3) + P_Si(-3) → P_Si–P_Si(-4) + 2 e⁻", "binding_eV": {"HSE06": -0.31}}], "between_neutral_defects_in_HSE06": {"binding_eV": {"HSE06": 0.95}, "with_their_carriers_in_the_crystal": []}}, "stable_charges_in_HSE06": [2, 0, -2, -4], "charge_transition_levels": [{"transition": "(+2/0)", "above_valence_band_eV": {"HSE06": 5.36, "PBE0": 5.76, "r2SCAN": 4.55, "r2SCAN_in_the_large_cell": 4.57}, "below_conduction_band_in_HSE06_eV": 1.09}, {"transition": "(0/-2)", "above_valence_band_eV": {"HSE06": 5.82, "PBE0": 6.21, "r2SCAN": 4.96, "r2SCAN_in_the_large_cell": 4.95}, "below_conduction_band_in_HSE06_eV": 0.64}, {"transition": "(-2/-4)", "above_valence_band_eV": {"HSE06": 6.15, "PBE0": 6.55, "r2SCAN": 5.32, "r2SCAN_in_the_large_cell": 5.3}, "below_conduction_band_in_HSE06_eV": 0.3}], "levels_of_metastable_charges_between": [{"transition": "(+2/+1)", "above_valence_band_eV": {"HSE06": 5.59, "r2SCAN": 4.79}, "below_conduction_band_in_HSE06_eV": 0.86}, {"transition": "(+1/0)", "above_valence_band_eV": {"HSE06": 5.14, "r2SCAN": 4.31}, "below_conduction_band_in_HSE06_eV": 1.32}, {"transition": "(0/-1)", "above_valence_band_eV": {"HSE06": 6.04, "r2SCAN": 5.23}, "below_conduction_band_in_HSE06_eV": 0.41}, {"transition": "(-1/-2)", "above_valence_band_eV": {"HSE06": 5.59, "r2SCAN": 4.7}, "below_conduction_band_in_HSE06_eV": 0.86}, {"transition": "(-2/-3)", "above_valence_band_eV": {"HSE06": 6.25, "r2SCAN": 5.36}, "below_conduction_band_in_HSE06_eV": 0.2}, {"transition": "(-3/-4)", "above_valence_band_eV": {"HSE06": 6.05, "r2SCAN": 5.28}, "below_conduction_band_in_HSE06_eV": 0.4}], "parts_alone": {"P_Si": {"stable_charges_in_HSE06": [1, -1, -3], "charge_transition_levels": [{"transition": "(+1/-1)", "above_valence_band_eV": {"HSE06": 5.6, "PBE0": 6.0, "r2SCAN": 4.79, "r2SCAN_in_the_large_cell": 4.79}, "below_conduction_band_in_HSE06_eV": 0.85}, {"transition": "(-1/-3)", "above_valence_band_eV": {"HSE06": 6.22, "PBE0": 6.62, "r2SCAN": 5.37, "r2SCAN_in_the_large_cell": 5.39}, "below_conduction_band_in_HSE06_eV": 0.23}], "levels_of_metastable_charges_between": [{"transition": "(+1/0)", "above_valence_band_eV": {"HSE06": 5.96, "PBE0": 6.35, "r2SCAN": 5.07, "r2SCAN_in_the_large_cell": 5.07}, "below_conduction_band_in_HSE06_eV": 0.5}, {"transition": "(0/-1)", "above_valence_band_eV": {"HSE06": 5.25, "PBE0": 5.65, "r2SCAN": 4.52, "r2SCAN_in_the_large_cell": 4.51}, "below_conduction_band_in_HSE06_eV": 1.2}, {"transition": "(-2/-3)", "above_valence_band_eV": {"HSE06": 5.42, "r2SCAN": 4.68}, "below_conduction_band_in_HSE06_eV": 1.04}]}}, "states": [{"method": "HSE06", "charge": 2, "stable_for_fermi_levels_eV": [0.0, 5.36], "net_spin_μB": 0, "structure": "One P lies on a 4-fold site of Si, with 4 O at 1.54 Å. One P lies on a 4-fold site of Si, with 4 O at 1.54 Å. Those two atoms are 3.63 Å apart.", "energy_eV": {"HSE06": -243.175}, "of_which_Kumagai_Oba_correction_eV": 0.497, "nearest_atoms": ["P 0.00 1.65 -0.75", "P 0.00 -1.65 0.75", "O 0.00 2.82 -1.75", "O 0.00 -2.82 1.75", "O 0.00 -0.46 1.72", "O 0.00 0.46 -1.72", "O 1.17 -1.66 -0.24", "O -1.17 -1.66 -0.24", "O -1.17 1.66 0.24", "O 1.17 1.66 0.24"]}, {"method": "HSE06", "charge": 1, "stable_for_fermi_levels_eV": null, "net_spin_μB": 1, "structure": "One P lies on a 4-fold site of Si, with 4 O at 1.52 to 1.54 Å. One P lies on a 4-fold site of Si, with 4 O at 1.53 to 1.54 Å. Those two atoms are 3.67 Å apart. Its largest moments, in μB, are 0.71 on Zr.", "energy_eV": {"HSE06": -237.585}, "of_which_Kumagai_Oba_correction_eV": 0.127}, {"method": "HSE06", "charge": 0, "stable_for_fermi_levels_eV": [5.36, 5.82], "net_spin_μB": 0, "structure": "One P lies between the sites, with 3 O at 1.56 to 1.59 Å and 1 Si at 2.32 Å. One P lies on a 4-fold site of Si, with 4 O at 1.53 to 1.55 Å. A 4-fold site of Si is empty, 1.12 Å from the P and 3.60 Å from the P. Those two atoms are 4.41 Å apart.", "energy_eV": {"HSE06": -232.45}, "of_which_Kumagai_Oba_correction_eV": 0, "nearest_atoms": ["P 0.00 1.77 -0.18", "P 0.00 -2.52 0.83", "O 1.19 -2.53 -0.13", "O -1.19 -2.53 -0.13", "O 0.00 -1.36 1.84", "O 0.00 -3.71 1.83", "O 0.00 1.96 -1.72", "O -1.17 0.90 0.43", "O 1.18 0.90 0.44", "O 0.00 -0.57 -1.93", "Si 0.00 3.88 0.78", "O 0.00 2.86 2.12", "O 1.25 4.22 -0.27", "O -1.25 4.22 -0.27", "Zr 0.00 0.78 2.45", "Zr 0.00 0.64 -3.55"], "next_state_found": {"method": "HSE06", "higher_by_eV": {"HSE06": 0.05}, "net_spin_μB": 0, "structure": "One P lies between the sites, with 3 O at 1.54 to 1.56 Å and 1 P at 2.24 Å. One P lies on a 4-fold site of Si, with 4 O at 1.59 to 1.64 Å and 1 P at 2.24 Å. A 4-fold site of Si is empty, 1.13 Å from the P and 3.37 Å from the P. Those two atoms are 2.24 Å apart."}}, {"method": "HSE06", "charge": -1, "stable_for_fermi_levels_eV": null, "net_spin_μB": 1, "structure": "One P lies between the sites, with 3 O at 1.56 to 1.58 Å and 1 Si at 2.30 Å. One P lies on a 4-fold site of Si, with 4 O at 1.52 to 1.54 Å. A 4-fold site of Si is empty, 1.13 Å from the P and 5.58 Å from the P. Those two atoms are 4.79 Å apart. Its largest moments, in μB, are 0.72 on Zr.", "energy_eV": {"HSE06": -226.412}, "of_which_Kumagai_Oba_correction_eV": 0.097}, {"method": "HSE06", "charge": -2, "stable_for_fermi_levels_eV": [5.82, 6.15], "net_spin_μB": 0, "structure": "One P lies between the sites, with 3 O at 1.56 to 1.58 Å and 1 Si at 2.32 Å. One P lies between the sites, with 3 O at 1.56 to 1.58 Å and 1 Si at 2.32 Å. A 4-fold site of Si is empty, 1.12 Å from the P and 4.00 Å from the P. A 4-fold site of Si is empty, 4.00 Å from the P and 1.13 Å from the P. The two empty sites are 3.63 Å apart. Those two atoms are 4.61 Å apart.", "energy_eV": {"HSE06": -220.819}, "of_which_Kumagai_Oba_correction_eV": 0.451, "nearest_atoms": ["P -1.01 1.66 -1.24", "P 1.01 -1.66 1.24", "O 1.21 -1.66 -0.31", "O -1.21 1.66 0.31", "O -0.12 0.51 -1.85", "O 0.12 -0.51 1.85", "O -0.16 2.85 -1.83", "O 0.16 -2.85 1.83", "O 1.32 1.63 0.52", "O -1.32 -1.63 -0.52", "Si 3.12 -1.66 2.21", "Si -3.12 1.66 -2.21", "O -2.12 1.64 -3.55", "O 2.12 -1.64 3.55", "O 3.46 -2.92 1.16", "O -3.46 2.92 -1.16", "O 3.49 -0.43 1.15", "O -3.49 0.43 -1.15", "Zr 0.00 1.64 -3.88", "Zr 0.00 -1.64 3.88", "Zr 0.14 1.65 2.13", "Zr -0.14 -1.65 -2.13"], "next_state_found": {"method": "HSE06", "higher_by_eV": {"HSE06": 0.03}, "net_spin_μB": 0, "structure": "One P lies on a 4-fold site of Si, with 4 O at 1.58 to 1.64 Å and 1 P at 2.21 Å. One P lies between the sites, with 2 O at 1.58 to 1.59 Å and 1 P at 2.21 Å. A 4-fold site of Si is empty, 3.49 Å from the P and 1.95 Å from the P. Those two atoms are 2.21 Å apart."}}, {"method": "HSE06", "charge": -3, "stable_for_fermi_levels_eV": null, "net_spin_μB": 1, "structure": "One P lies on a 4-fold site of Si, with 4 O at 1.57 to 1.70 Å and 1 P at 2.21 Å. One P lies between the sites, with 2 O at 1.60 to 1.63 Å and 1 P at 2.21 Å. A 4-fold site of Si is empty, 3.55 Å from the P and 1.95 Å from the P. Those two atoms are 2.21 Å apart. Its largest moments, in μB, are 0.55 on Zr and 0.13 on P.", "energy_eV": {"HSE06": -214.571}, "of_which_Kumagai_Oba_correction_eV": 0.955}, {"method": "HSE06", "charge": -4, "stable_for_fermi_levels_eV": [6.15, 6.45], "net_spin_μB": 0, "structure": "One P lies on a 4-fold site of Si, with 4 O at 1.59 to 1.70 Å and 1 P at 2.05 Å. One P lies between the sites, with 1 O at 1.61 Å, 1 P at 2.05 Å and 1 Zr at 2.50 Å. A 4-fold site of Si is empty, 3.58 Å from the P and 2.30 Å from the P. Those two atoms are 2.05 Å apart.", "energy_eV": {"HSE06": -208.52}, "of_which_Kumagai_Oba_correction_eV": 1.76, "nearest_atoms": ["P 0.35 1.56 -0.80", "P -0.80 0.16 0.16", "O 1.69 1.67 0.06", "O -0.91 -1.31 -0.48", "O 0.37 2.73 -1.91", "O -0.59 2.39 0.32", "O 0.71 0.48 -2.06", "O 0.36 -3.02 1.85", "O 1.72 -1.72 -0.65", "O 0.97 -0.45 2.02", "Zr -2.79 1.61 0.61", "O -3.14 -0.55 1.04", "Zr 0.43 1.44 2.11", "Zr 0.50 -1.70 3.40", "O -3.12 0.32 -1.39", "Zr 0.56 -1.68 -2.25", "O -1.67 1.62 2.57"], "next_state_found": {"method": "HSE06", "higher_by_eV": {"HSE06": 0.26}, "net_spin_μB": 0, "structure": "One P lies 0.90 Å from a 4-fold site of Si, with 3 O at 1.67 to 1.72 Å, 1 P at 2.15 Å and 1 Si at 2.54 Å. One P lies between the sites, with 2 O at 1.58 Å and 1 P at 2.15 Å. A 4-fold site of Si is empty, 3.74 Å from the P and 2.00 Å from the P. Those two atoms are 2.15 Å apart."}}], "search": {"charges_tried": [-6, -5, -4, -3, -2, -1, 0, 1, 2], "r2SCAN_relaxations_in_the_small_cell": 575, "r2SCAN_relaxations_in_the_main_cell": 60, "HSE06_relaxations": 45}, "host_crystal": {"lattice": "relaxed in r²SCAN", "primitive_cell_Å": ["3.3118 3.3118 2.9941", "-3.3118 -3.3118 2.9941", "3.3118 -3.3118 -2.9941"], "atoms_Å": ["Zr 0.0000 -1.6559 0.7485", "Zr 3.3118 -1.6559 2.2456", "Si 3.3118 -1.6559 -0.7485", "Si 0.0000 -1.6559 3.7426", "O 3.3118 -2.8747 -1.8211", "O 0.0000 -0.4371 4.8152", "O 1.2188 -1.6559 2.6700", "O 2.0930 -1.6559 0.3241", "O 0.0000 -3.7489 1.1729", "O 3.3118 0.4371 1.8211", "O -1.2188 -1.6559 2.6700", "O 4.5306 -1.6559 0.3241"], "static_permittivity_in_r2SCAN_xx_yy_zz": [12.6, 12.6, 11.9], "supercells": {"small": {"atoms": 96, "nearest_image_Å": 11.1}, "main": {"atoms": 180, "nearest_image_Å": 13.8, "matrix": [[-3, -2, -2], [2, 0, -1], [0, -1, 2]], "k_point": [0.23, -0.23, -0.25]}, "large": {"atoms": 360, "nearest_image_Å": 16}}}, "notes_on_the_results": {"notes_with_values_in_HSE06_unless_they_name_another_method": ["P_Si–P_Si(-4) has more electrons than such parts usually hold, near the conduction band, so some may be the host's own.", "P_Si–P_Si(-4) fits a point charge poorly, so its correction may be off by 0.2 eV, by a rough estimate.", "P_Si(-3) has more electrons than such parts usually hold, near the conduction band, so some may be the host's own.", "In HSE06 the host traps an electron by itself, 0.09 eV from the band's edge, so a further one that a defect holds no more than 0.05 eV deeper isn't counted."]}, "run_times": ["search of many r²SCAN relaxations, four at a time, in the small cell, 11 runs (96 atoms): 702 to 2,968 s each on 16 vCPUs (AMD EPYC).", "r²SCAN relaxation, in the main cell, 61 runs: 53 to 663 s each on 8 vCPUs (AMD EPYC, Intel Xeon).", "HSE06 band edges, in the primitive cell (12 atoms): 13 s on 32 vCPUs (AMD EPYC).", "r²SCAN band edges, in the primitive cell, 2 runs (12 atoms): 6 to 14 s each on 32 vCPUs (AMD EPYC).", "HSE06 relaxation, in the main cell, 46 runs: 6 to 36 s each on one H100.", "r²SCAN relaxation, in the large cell, 5 runs: 5 to 8 s each on one H100.", "PBE0 relaxation, in the main cell, 5 runs: 6 s each on one H100.", "PBE0 band edges, in the primitive cell (12 atoms): 22 s on 32 vCPUs (AMD EPYC)."]}